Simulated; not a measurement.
{"formula": "K2YbMgAs2", "space_group": "P-4m2", "property": "refractive index and optical absorption", "method": {"name": "r²SCAN with spin–orbit coupling, by independent particles, with the shift that would give HSE06's gap without the coupling, and without excitons, local fields or phonons", "program": "dft"}, "notes": ["Optical spectrum by independent particles, in the DFT code with r²SCAN and spin–orbit coupling, on the structure that r²SCAN+rVV10 relaxed, without excitons, local fields or phonons. Each transition is smeared by 0.1 eV, which limits how well an onset is placed.", "The remaining notes are on the crystal's structure and ground state.", "r²SCAN binds trivalent Yb too weakly, by about 0.6 eV for each Yb atom beyond its usual error, and divalent YbCl₂ by 0.4, in our tests against measurement.", "r²SCAN puts ytterbium's filled 4f states too high, so the real gap may be much wider than r²SCAN's.", "The ground state's two gaps alone don't show whether spin–orbit coupling has inverted the bands.", "With spin–orbit coupling a gap in r²SCAN+rVV10 is usually too narrow, unless the bands are inverted, so it needn't be nearer the real one than the gap without."], "caution": "Some of these results are doubtful; see the notes after them.", "structure": {"cell": {"a": 4.742, "c": 7.752}, "sites": [["K", "2g", 0, 0.5, 0.3666], ["Yb", "1a", 0, 0, 0], ["Mg", "1b", 0.5, 0.5, 0], ["As", "2g", 0, 0.5, 0.8044]], "relaxed_in": "r²SCAN+rVV10", "starting_structure": "a calculated one from the Open Quantum Materials Database"}, "values": {"refractive_index_at_589_nm": null, "onset_of_direct_absorption_at_1_per_μm_eV": null}, "ground_state": {"method": "r²SCAN+rVV10", "program": "dft", "energy_above_hull_meV_per_atom": 16, "magnetic_order": "none"}, "notes_on_the_results": {"notes": ["Since the unshifted direct gap with the coupling is so narrow, none of the figures in these notes is given as a value.", "Every transition is moved up by 1.03 eV, which without the coupling would make the least direct gap 1.36 eV, as in HSE06. The coupling narrows r²SCAN's least direct gap by 0.18 eV, to 0.14 eV, which the shift makes 1.17 eV. It narrows r²SCAN's band gap by 0.17 eV, and the same change turns the 1.31 eV in HSE06 into 1.14 eV.", "Averaged over polarisations, absorption reaches 1 per μm (10⁴ cm⁻¹) at 1.17 eV, which is 0.03 eV above the band gap of 1.14 eV, and 10 per μm at 1.47 eV. At 589 nm (2.10 eV) it is 18 per μm.", "The polarisations' onsets lie close together: their spread, from where one reaches 1 per μm to where all do, is 0.03 eV.", "Up to 8 eV, the mean ε₂, smoothed by 0.1 eV, has peaks of 6.9 at 1.6 eV and 11 at 5.2 eV.", "With the ions held, the mean permittivity is 7.50 in the static limit, for a long-wave index of 2.74 and a birefringence of 0.202. At 589 nm the mean refractive index is 2.16 (2.16 across c and 2.17 along c), with a birefringence of 0.010. That photon's energy lies above the direct gap, so the index there is the real part of a complex one, and can change fast with the wavelength. The mean index doesn't rise from 656 nm to 486, where it is 2.37 and 2.29, so it has no Abbe number.", "Sunlight (AM1.5G) offers 42.9 mA/cm² above the band gap of 1.14 eV, of which a film 500 nm thick on a mirror, with no reflection at its front, absorbs 40.9. With only the radiative loss of a perfect absorber with that gap, the film's efficiency would be 31.9%.", "Without the coupling, by the same functional and shift, absorption would reach 1 per μm at 1.52 eV, which is 0.21 eV above its band gap of 1.31 eV; the spread between polarisations would be 0.10 eV; at 589 nm the absorption would be 13 per μm and the index 2.71; the film's efficiency would be 28.0%.", "The shift exceeds the unshifted direct gap with the coupling, so the strength of the absorption near the edge is uncertain. With the coupling the unshifted direct gap is under 0.15 eV. In this sum one k-point at so narrow a gap stands for its whole cell of the mesh, or is missed, so the absorption near the edge and the permittivity can be out several times over. r²SCAN misplaces the f levels of Yb, so the transitions from or to them are unreliable."], "on_the_method": {"known_error": "Our tests don't cover a spectrum that fails its checks."}}, "run_times": {"this_property": ["r²SCAN single point, 2 runs (6 atoms): 7 s (75 k-points) and 11 s (216 k-points) on 4 vCPUs (Intel Xeon).", "r²SCAN single point with band energies, 2 runs (6 atoms, 128 k-points): 16 s (bands at 10 k-points) and 27 s (bands at 89 k-points) on 4 vCPUs (Intel Xeon).", "HSE06 single point with band energies (6 atoms, 108 k-points, bands at 5 k-points): 2.4 min on 16 vCPUs (Intel Xeon).", "r²SCAN+SOC single point with band energies (6 atoms, 96 k-points, with a search for the band edges over many further k-points): 6 s on 16 vCPUs (AMD EPYC).", "r²SCAN+SOC ground state and band symmetries (6 atoms, 144 k-points): 51 s on 16 vCPUs (Intel Xeon).", "r²SCAN+SOC single point with independent-particle optics (6 atoms, 245 k-points, 15,680-point k-mesh for the optics, 74 empty bands): 48 min on 32 vCPUs (Intel Xeon).", "r²SCAN single point with independent-particle optics (6 atoms, 245 k-points, 15,680-point k-mesh for the optics, 78 bands): 2.8 min on 16 vCPUs (Intel Xeon).", "r²SCAN single point with independent-particle optics (6 atoms, 192 k-points, 48-point k-mesh for the optics, 78 bands, k·p interpolation between the k-points): 45 s on 4 vCPUs (Intel Xeon).", "Together these used 28 vCPU-hours."]}}